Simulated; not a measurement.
{"formula": "CsNaNbOF5", "space_group": "Pbcn", "property": "effective masses", "method": {"name": "r²SCAN without spin–orbit coupling or phonons, as the bare bands' conductivity masses, averaged over each edge's carriers at 300 K", "program": "The DFT code and BoltzTraP2 26.3.1"}, "notes": ["A carrier's mass is the harmonic mean over directions.", "The distance to the next band is the least at one k-point, among the states within 0.1 eV of the edge.", "A density-of-states mass gives the effective density of states at 300 K, and can lie under the conductivity mass where a band isn't parabolic.", "Values are capped at 50 mₑ. A heavier mass is only rough, and the interpolation's noise can make it far too light.", "Coordinates of k are in the reciprocal axes of the conventional cell.", "The remaining notes are on the crystal's structure and ground state.", "In a wide-gap oxide of Ti, V, Nb, Ta, Mo or W, the gap in r²SCAN is typically 0 to 15% below the measured edge of absorption, by our tests."], "caution": "Some of these results are doubtful; see the notes after them.", "values": {"electron_mass_mₑ": "over 50", "electron_masses_by_direction_mₑ": {"along a": "over 50", "along b": "over 50", "along c": "over 50"}, "electron_density_of_states_mass_mₑ": 33, "effective_density_of_conduction_states_at_300_K_per_cm3": 4.7e+21, "conduction_bottom_at": "Γ", "distance_to_the_next_conduction_band_eV": 0.0, "hole_mass_mₑ": 26, "hole_masses_by_direction_mₑ": {"along a": 9.8, "along c": "over 50", "along b": "over 50"}, "hole_density_of_states_mass_mₑ": 20, "effective_density_of_valence_states_at_300_K_per_cm3": 2.3e+21, "valence_top_at": "zone-boundary point k = (0.5, 0, 0)", "distance_to_the_next_valence_band_eV": 0.0}, "structure": {"cell": {"a": 8.338, "b": 13.301, "c": 11.162}, "sites": [["Cs", "4c", 0, 0.0756, 0.25], ["Cs", "4c", 0, 0.6129, 0.25], ["Na", "8d", 0.2464, 0.3541, 0.0782], ["Nb", "8d", 0.2453, 0.3659, 0.4175], ["O", "8d", 0.2177, 0.4115, 0.2717], ["F", "8d", 0.0213, 0.3777, 0.4668], ["F", "8d", 0.0232, 0.1543, 0.9032], ["F", "8d", 0.2078, 0.0036, 0.9901], ["F", "8d", 0.2198, 0.2215, 0.3863], ["F", "8d", 0.2263, 0.1865, 0.0941]], "relaxed_in": "r²SCAN", "starting_structure": "a measured one from the Crystallography Open Database"}, "ground_state": {"method": "r²SCAN", "program": "dft", "energy_above_hull_meV_per_atom": 0, "magnetic_order": "none"}, "notes_on_the_results": {"notes": ["Electrons, whose edge lies at Γ: 130 mₑ along a, 180 along b and 1700 along c, with a harmonic mean of 220. Their density-of-states mass, with all bands and valleys, is 32.9 mₑ. Two bands meet at the edge, to within 5 meV.", "Holes, whose edge lies at the zone-boundary point k = (0.5, 0, 0): 9.75 mₑ along a, 98 along c and 760 along b, with a harmonic mean of 26.3. Their density-of-states mass, with all bands and valleys, is 20.2 mₑ. Two bands meet at the edge, to within 5 meV.", "The interpolation failed our checks on a uniform k-mesh of 54 points, so these masses are from one of 120, with any finer points near the band edges."], "on_the_method": {"known_error": "We have no test on bands as narrow as its electrons' and holes', whose masses depend strongly on the functional, and whose real carriers often hop as small polarons."}}, "run_times": {"this_property": ["r²SCAN single point with band energies, 15 runs (72 atoms, 12 k-points): from 9 s (bands at 2 k-points) to 7.6 min (bands at 160 k-points) on 16 vCPUs, summing to 49 min.", "BoltzTraP2, band interpolation and Boltzmann transport, 2 runs (72 atoms, 32 bands): 4 s (32 irreducible k-points) and 5 s (234 irreducible k-points) on 4 vCPUs (AMD EPYC).", "Together these used 13 vCPU-hours."]}}